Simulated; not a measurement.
{"formula": "Mg6TiO8", "space_group": "Fm-3m", "property": "electric field gradients and quadrupole couplings", "method": {"name": "r²SCAN", "program": "dft", "known_error": "In our tests on 74 crystals, 83 quadrupole couplings of various elements lay typically 10% from the measured ones, and within 25% four times in five, though small ones can be far off."}, "notes": ["The gradients are for atoms at rest. Vzz is the tensor's principal value of largest size. A coupling is the size of eQVzz/h, for the isotope's tabulated quadrupole moment Q (Stone, IAEA, INDC(NDS)-0833, 2021). A site's number counts its element's sites in the structure's order.", "The remaining notes are on the crystal's structure and ground state.", "In a wide-gap oxide of Ti, V, Nb, Ta, Mo or W, the gap in r²SCAN is typically 0 to 15% below the measured edge of absorption, by our tests."], "values": {"sites": {"Mg": {"Vzz_1e21_V_per_m2": 0.38, "asymmetry": 0.2, "Vzz_axis": "along ⟨110⟩", "isotope": "25Mg", "quadrupole_coupling_size_MHz": 1.84, "highest_NQR_line_MHz": 0.547}, "Ti": {"Vzz_1e21_V_per_m2": 0.0}, "O1": {"Vzz_1e21_V_per_m2": 0.0}, "O2": {"Vzz_1e21_V_per_m2": -1.35, "asymmetry": 0.0, "isotope": "17O", "quadrupole_coupling_size_MHz": 0.838, "highest_NQR_line_MHz": 0.251}}}, "structure": {"cell": {"a": 8.427}, "sites": [["Mg", "24d", 0, 0.25, 0.25], ["Ti", "4a", 0, 0, 0], ["O", "8c", 0.25, 0.25, 0.25], ["O", "24e", 0.2319, 0, 0]], "relaxed_in": "r²SCAN", "starting_structure": "a calculated one, made by putting other elements into a structure from the Materials Project or the Crystallography Open Database and relaxing it with the learned potential PET-OMat"}, "ground_state": {"method": "r²SCAN", "program": "dft", "energy_above_hull_meV_per_atom": 32, "magnetic_order": "none"}, "run_times": {"this_property": ["r²SCAN single point with electric field gradients (15 atoms, 7×7×7 k-mesh): 6 s on 4 vCPUs (Intel Xeon)."]}}